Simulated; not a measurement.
{"formula": "La2W2N5", "space_group": "P4/mmm", "property": "relaxed structure and formation energy", "method": {"name": "r²SCAN", "program": "dft", "known_error": "On compounds other than oxides and halides in our tests, it missed measured formation enthalpies by 0.06 eV per atom and volumes by 1.6% on average. Its competing phases and elements may have used any of our builds. Put on one zero, their energies agreed within 0.13 meV per atom in nine of ten, but about one magnetic run in fifty ended in another state."}, "notes": ["A learned potential took the relaxation's first steps, and DFT finished it. No distortion of lower symmetry was looked for, except any that an order of spins or orbitals brings, so the crystal may be unstable against one.", "The values with spin–orbit coupling rest on a further run, with no atom moved. All the others leave it out.", "The hull is built from a list of measured and predicted phases of these elements, in the same method. Most of those were relaxed by a learned potential and then loosely by DFT, which in a few left the potential's cell as it was.", "In our tests the cohesive energies of 22 transition metals missed by 0.4 eV per atom on average, and a compound carries its elements' errors in proportion.", "The states at the Fermi level are averaged over about 0.1 eV.", "A label such as La1 counts that element's sites, in the structure's order.", "The formation energy is relative to double hcp La, bcc W and N₂ molecules.", "Our list of phases has no other structure of this formula, so none was compared."], "values": {"formation_energy_eV_per_atom": -1.22, "energy_above_hull_meV_per_atom": 5, "cohesive_energy_eV_per_atom": 6.52, "band_gap_eV": 0.0, "states_at_fermi_level_per_eV_per_atom": 0.22, "unenhanced_sommerfeld_coefficient_mJ_per_K2_per_mol_of_atoms": 0.51, "density_g_per_cm3": 9.71, "volume_Å3_per_atom": 13.6, "magnetic_order": "none", "formation_energy_with_spin_orbit_eV_per_atom": -1.212, "band_gap_with_spin_orbit_eV": 0.0, "states_at_fermi_level_with_spin_orbit_per_eV_per_atom": 0.21, "dimensions_of_bonding": 3, "is_polar": false, "nearest_neighbours_Å": {"W–N": 1.92, "La–N": 2.66}, "neighbours": {"La1": "12 N (4 at 2.84 and 8 at 2.87 Å), 8 W at 3.43 Å and 6 La (2 at 3.80 and 4 at 4.01 Å) [LaN₁₂ cuboctahedron]", "La2": "8 N at 2.66 Å, 8 W at 3.40 Å and 6 La (2 at 3.80 and 4 at 4.01 Å) [distorted LaN₈ cube]", "W": "5 N (1 at 1.92 and 4 at 2.01 Å) and 8 La (4 at 3.40 and 4 at 3.43 Å)", "N1": "2 W at 1.92 Å (180° apart) and 4 La at 2.84 Å", "N2": "2 W at 2.01 Å (172° apart) and 4 La (2 at 2.66 and 2 at 2.87 Å)"}, "shortest_distances_of_other_pairs_Å": {"W–W": 3.76}, "lowest_mixture_of_other_formulas": [{"formula": "LaWN3", "space_group": "R3c", "share_of_atoms": 0.556, "formation_energy_eV_per_atom": -1.22, "structure_is_from": "the Materials Project"}, {"formula": "La2WN4", "space_group": "Fddd", "share_of_atoms": 0.389, "formation_energy_eV_per_atom": -1.408, "structure_is_by_analogy": true}, {"formula": "W", "share_of_atoms": 0.056}], "energy_above_that_mixture_meV_per_atom": 5}, "structure": {"cell": {"a": 4.01, "c": 7.61}, "sites": [["La", "1a", 0, 0, 0], ["La", "1b", 0, 0, 0.5], ["W", "2h", 0.5, 0.5, 0.2527], ["N", "1c", 0.5, 0.5, 0], ["N", "4i", 0, 0.5, 0.27]], "relaxed_in": "r²SCAN", "before_relaxation": {"source": "a calculated one from the Alexandria database", "space_group": "P4/mmm", "cell": {"a": 4.034, "c": 7.629}, "sites": [["La", "1a", 0, 0, 0], ["La", "1b", 0, 0, 0.5], ["W", "2h", 0.5, 0.5, 0.2532], ["N", "1c", 0.5, 0.5, 0], ["N", "4i", 0, 0.5, 0.2722]]}}, "notes_on_the_results": {"notes": ["Through its 12 N, La1 shares faces with 6 La and 8 W, and corners with 12 La. Through its 8 N, La2 shares faces with 2 La, edges with 4 La and 8 W, and corners with 8 La. Through its 5 N, W shares faces with 4 La, edges with 4 La, and corners with 5 W (W–N–W 172 to 180°).", "The relaxed crystal is itself among the listed phases, one from Alexandria.", "No lower state came from starting with parallel spins."]}, "run_times": {"relaxation_and_ground_state": ["The learned potential PET-MAD, first guess at the structure, which DFT may not use (9 atoms): 12 s on 4 vCPUs (AMD EPYC).", "r²SCAN single point, 5 runs (9 atoms): from 7 s (294 k-points, light settings) to 14 s (720 k-points) on 4 vCPUs (AMD EPYC), summing to 52 s.", "r²SCAN relaxation (9 atoms, 294 k-points, 6 steps): 19 s on 4 vCPUs (AMD EPYC).", "r²SCAN relaxation (9 atoms, 720 k-points, 4 steps): 12 s on 16 vCPUs (AMD EPYC).", "r²SCAN single point with band energies (9 atoms, 384 k-points, bands at 160 k-points): 16 s on 4 vCPUs (AMD EPYC).", "r²SCAN single point with density of states (9 atoms, 144 k-points, 1,152-point k-mesh for the density of states): 9 s on 4 vCPUs (AMD EPYC).", "r²SCAN+SOC single point with density of states (9 atoms, 144 k-points, 1,152-point k-mesh for the density of states): 13 s on 16 vCPUs (AMD EPYC).", "Together these used 14 vCPU-minutes."]}}